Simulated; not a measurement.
{"formula": "Nb5Mo4", "space_group": "I4/mmm", "property": "plasma frequency and Fermi velocity", "method": {"name": "r²SCAN", "program": "The DFT code and BoltzTraP2 26.3.1", "known_error": "In our tests on 28 metals, its plasma frequencies missed the measured ones by 13% in the median and were mostly too high, most of all in the magnets Fe and FeSn, at 1.7 and 2.6 times the measured."}, "notes": ["BoltzTraP2 interpolated the bands from 938 irreducible k-points. The sums over the Fermi surface are at 300 K, without spin–orbit coupling. The plasma frequency is Drude's, unscreened. All electrons are taken to have one mean free path λ, which isn't calculated. Correlations that make electrons heavier are left out."], "values": {"plasma_frequency_eV": 6.73, "rms_fermi_velocity_1e5_m_per_s": 6.99, "resistivity_times_mean_free_path_1e-16_ohm_m2": 8.07, "lowest_plasma_frequency_eV": 6.19, "highest_plasma_frequency_eV": 7.69, "resistivity_times_mean_free_path_along_best_axis_1e-16_ohm_m2": 6.21, "resistivity_times_mean_free_path_along_worst_axis_1e-16_ohm_m2": 9.49}, "structure": {"cell": {"a": 9.703, "c": 3.214}, "sites": [["Nb", "2a", 0, 0, 0], ["Nb", "8i", 0.3267, 0, 0], ["Mo", "8h", 0.3316, 0.3316, 0]], "relaxed_in": "r²SCAN", "starting_structure": "a calculated one from the Alexandria database"}, "ground_state": {"method": "r²SCAN", "program": "dft", "energy_above_hull_meV_per_atom": 14, "magnetic_order": "none"}, "notes_on_the_results": {"notes": ["The plasma frequency is 6.19 eV in the ab plane and 7.69 along c, with a root mean square of 6.73. On their own k-mesh, these sums have 0.60 states per eV and atom at the Fermi level.", "The resistivity times λ is 9.49 × 10⁻¹⁶ Ω m² in the ab plane and 6.21 along c, with a harmonic mean of 8.07.", "The remaining notes are on the crystal's structure and ground state.", "The crystal lies 14 meV per atom above another structure of this formula, one built by analogy with a form of Nb₂W₃Mo₄, in space group P-3m1."]}, "run_times": {"this_property": ["r²SCAN single point with band energies (9 atoms, 375 k-points, bands at 78 k-points): 16 s on 4 vCPUs (AMD EPYC).", "r²SCAN single point with band energies, 6 runs (9 atoms, 375 k-points): from 9 s (bands at 150 k-points) to 21 s (bands at 938 k-points) on 16 vCPUs (AMD EPYC), summing to 79 s.", "BoltzTraP2, band interpolation and Boltzmann transport, 4 runs (9 atoms): from 14 s (14 bands, 150 irreducible k-points) to 27 s (14 bands, 938 irreducible k-points) on 4 vCPUs (AMD EPYC), summing to 75 s.", "Together these used 27 vCPU-minutes."]}}